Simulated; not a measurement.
{"material": "amorphous C₆₀H₂₆N₇Si₇ at 2.591 g/cm³", "family": "covalent amorphous films", "design": {"base": "C", "second": "H", "second_percent": 26, "third": "Si", "third_percent": 7, "fourth": "N", "fourth_percent": 7, "packing": 92}, "nominal_atomic_percent": {"C": 60.0, "H": 26.0, "N": 7.0, "Si": 7.0}, "method": "Learned potentials (NEPs) cooled 6 melts of about 121 atoms (starting temperature 4000 K) at 8.8 K/ps, at the design's density. Of several coolings of each, the amorphous one of lowest energy was annealed by the learned potential PET-MAD. The amorphous ones were 5 from NEP89. r²SCAN+rVV10 then relaxed each glass's atoms at 0 K. Springs hindered gas molecules from forming while it was hot, and where there is Si they also hinder any O from bonding to C or H. The density is an input. So fast a quench leaves far more dangling bonds than a real film has, and the composition may really crystallise or unmix. VASP then calculated the cells in r²SCAN+rVV10 at one k-point, without spin. A cell counts as relaxed if no force is over 0.15 eV/Å. A learned potential proposes how the ions follow a strain or a field, and directions in which it slides are pinned. That can leave one cell's modulus a fifth too high. The moduli are Voigt's averages, an upper bound. Neighbours are counted within 0.4 Å of the sum of their covalent radii but not across four-membered rings, and their means are over the atoms other than hydrogen. The mean bond length averages each kind of bond's median, and leaves out bonds to hydrogen. The formation energy is from the elements' crystals and molecules, whose runs had their own cutoff and k-meshes, with no correction. The electrons' responses are plain r²SCAN's. The spectrum is of independent electrons on a finer mesh, with the empty bands raised by HSE06's shift. The index is at 633 nm, from ε∞ in a finite field, with that spectrum's dispersion. A defect's absorption can pull a cell's index below √ε∞.", "check_against_measurements": {"summary": "Against measurements on deposited films, at their measured densities, this method's mean error, and its root-mean-square error in a change, were: Young's modulus 15% high and 31% (9 cases, and 4 with no value); index 31% high and 76% (10 cases, and 7 with no value); dielectric constant κ 4% low and 23% (13 cases, and 1 with no value). Over amorphous materials of all sorts, they were 1% high and 2% for 50 bond lengths, and 1% high and 13% for 53 coordination numbers. The index did no better than predicting no change. No formation energy or thermal conductivity was compared.", "properties": {"Young's modulus": {"bar": "missed, with an error in a change of 31%, against a bar of 22% and 143% for predicting no change", "least_change_taken_as_resolved": "37%"}, "dielectric constant κ": {"bar": "missed, with an error in a change of 23%, against a bar of 15% and 40% for predicting no change", "least_change_taken_as_resolved": "27%"}, "mean bond length": {"bar": "missed, with an error in a change of 2.7% among films, against a bar of 2% and 22% for predicting no change", "least_change_taken_as_resolved": "4%"}, "mean coordination number": {"bar": "missed, with an error in a change of 13% (15% among films), against a bar of 10% and 69% for predicting no change", "least_change_taken_as_resolved": "17%"}}, "failed": {"refractive index": "an error in a change of 76%, against a bar of 3.5% and 18% for predicting no change"}}, "caution": "Some of these results are doubtful; see the notes after them.", "density_g_per_cm3": {"mean": 2.591, "standard_error": 0.0, "cells": 5}, "youngs_modulus_gpa": {"mean": 299.331, "standard_error": 6.953, "cells": 5}, "mean_coordination": {"mean": 3.504, "standard_error": 0.025, "cells": 5}, "mean_bond_length_angstrom": {"mean": 1.554, "standard_error": 0.007, "cells": 5}, "formation_energy_ev_per_atom": {"mean": 0.199, "standard_error": 0.009, "cells": 5}, "pressure_gpa": {"mean": 16.838, "standard_error": 0.446, "cells": 5}, "reuss_lower_bound_on_youngs_modulus_gpa": 267.861, "neighbours": {"C": {"C": {"number": 2.826, "median_distance_angstrom": 1.474}, "H": {"number": 0.377, "median_distance_angstrom": 1.085}, "N": {"number": 0.063, "median_distance_angstrom": 1.406}, "Si": {"number": 0.198, "median_distance_angstrom": 1.878}}, "H": {"C": {"number": 0.873, "median_distance_angstrom": 1.085}, "N": {"number": 0.096, "median_distance_angstrom": 1.011}, "Si": {"number": 0.038, "median_distance_angstrom": 1.454}}, "N": {"C": {"number": 0.535, "median_distance_angstrom": 1.406}, "H": {"number": 0.349, "median_distance_angstrom": 1.011}, "Si": {"number": 2.116, "median_distance_angstrom": 1.713}}, "Si": {"C": {"number": 1.714, "median_distance_angstrom": 1.878}, "H": {"number": 0.143, "median_distance_angstrom": 1.454}, "N": {"number": 2.167, "median_distance_angstrom": 1.713}, "Si": {"number": 0.333, "median_distance_angstrom": 2.505}}}, "notes_on_the_results": {"remarks": ["1 of the 6 melts ended with crystallites or stacked layers, and is left out.", "Cell 2 gave no response to a field. Its ε∞ was very uneven or far too large, as a level in the gap can make it, and is left out.", "Cell 3 gave no response to a field. Its gap in r²SCAN is under 0.25 eV, which is too narrow for a finite field.", "Cell 4 gave no response to a field. Its gap in r²SCAN is under 0.25 eV, which is too narrow for a finite field.", "HSE06's highest filled and lowest empty levels at Γ, which may be a defect's, lie 0.69, 0.30, 0.41 eV apart in the cells. It puts the six levels on each side of the gap 0.61 eV further apart, on average, than r²SCAN does."]}, "run_times": ["melt and quenches on learned NEPs in LAMMPS, and an anneal on PET-MAD-S 1.6, 6 runs (120 to 123 atoms): 4,158 to 10,846 s each on 4 vCPUs (AMD EPYC, Intel Xeon).", "r²SCAN+rVV10 relaxation in VASP, 5 runs (120 to 123 atoms): 336 to 578 s each on 16 vCPUs (AMD EPYC, Intel Xeon).", "r²SCAN response to a field in VASP (120 atoms): 1,168 s on 16 vCPUs (AMD EPYC).", "r²SCAN+rVV10 force constants in VASP (120 atoms): 591 s on 16 vCPUs (AMD EPYC).", "r²SCAN+rVV10 elastic constants in VASP, 5 runs (120 to 123 atoms): 512 to 1,004 s each on 16 vCPUs (AMD EPYC, Intel Xeon).", "HSE06 levels in VASP, 3 runs (120 to 122 atoms): 72 to 552 s each on 16 vCPUs (AMD EPYC, Intel Xeon).", "r²SCAN optical spectrum in VASP, 3 runs (120 to 122 atoms): 423 to 512 s each on 16 vCPUs (AMD EPYC, Intel Xeon).", "r²SCAN response to a field in VASP, with no result, 2 runs: 38 to 60 s each on 16 vCPUs (AMD EPYC, Intel Xeon)."]}